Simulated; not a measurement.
{"formula": "C22H32N8O10PtS4", "space_group": "P-1", "property": "electric field gradients and quadrupole couplings", "method": {"name": "r²SCAN+rVV10", "program": "dft", "known_error": "In our tests on 74 crystals, 83 quadrupole couplings of various elements lay typically 10% from the measured ones, and within 25% four times in five, though small ones can be far off."}, "notes": ["The gradients are for atoms at rest. Vzz is the tensor's principal value of largest size. A coupling is the size of eQVzz/h, for the isotope's tabulated quadrupole moment Q (Stone, IAEA, INDC(NDS)-0833, 2021). A site's number counts its element's sites in the structure's order.", "Spin–orbit coupling is left out, which can move the gradients at and beside Pt. In our tests it moved some heavy elements' by next to nothing, and Bi's in Bi₂Se₃ by over half.", "Our tests had no ²H, and no ¹⁴N in a molecule. Where water or a CH₃, NH₃ or NH₄ group turns, a measured coupling is an average, and can be far smaller.", "The remaining notes are on the crystal's structure and ground state.", "With spin–orbit coupling a gap in r²SCAN+rVV10 is usually too narrow, so it needn't be nearer the real one than the gap without."], "caution": "Some of these results are doubtful; see the notes after them.", "structure": {"cell": {"a": 8.844, "b": 9, "c": 10.162, "alpha": 71.55, "beta": 89.83, "gamma": 75.12}, "sites": [["N", "2i", 0.0924, 0.1316, 0.6], ["N", "2i", 0.1804, 0.8726, 0.6443], ["N", "2i", 0.3695, 0.8036, 0.9331], ["N", "2i", 0.474, 0.994, 0.8189], ["H", "2i", 0.0759, 0.3668, 0.5977], ["H", "2i", 0.0847, 0.6558, 0.4919], ["H", "2i", 0.062, 0.7257, 0.3056], ["H", "2i", 0.1974, 0.7508, 0.6931], ["H", "2i", 0.2494, 0.2087, 0.4493], ["H", "2i", 0.2722, 0.4803, 0.3224], ["H", "2i", 0.2976, 0.7415, 0.9934], ["H", "2i", 0.3085, 0.5243, 0.6928], ["H", "2i", 0.3244, 0.1566, 0.2391], ["H", "2i", 0.3358, 0.5108, 0.5413], ["H", "2i", 0.3618, 0.8708, 0.5055], ["H", "2i", 0.3767, 0.8607, 0.2583], ["H", "2i", 0.4453, 0.4336, 0.3859], ["H", "2i", 0.4303, 0.2143, 0.6532], ["H", "2i", 0.4613, 0.2277, 0.8212], ["H", "2i", 0.461, 0.3993, 0.0972], ["Pt", "1a", 0, 0, 0], ["C", "2i", 0.0061, 0.4713, 0.1518], ["C", "2i", 0.0013, 0.7101, 0.4001], ["C", "2i", 0.0733, 0.9869, 0.6793], ["C", "2i", 0.1262, 0.5349, 0.0686], ["C", "2i", 0.1305, 0.5424, 0.9221], ["C", "2i", 0.2135, 0.1069, 0.5173], ["C", "2i", 0.2688, 0.9433, 0.5454], ["C", "2i", 0.3505, 0.9654, 0.8925], ["C", "2i", 0.4316, 0.1514, 0.1882], ["C", "2i", 0.4985, 0.1538, 0.7542], ["C", "2i", 0.4975, 0.2701, 0.1172], ["O", "2i", 0.0166, 0.4345, 0.2797], ["O", "2i", 0.2249, 0.5801, 0.1228], ["O", "2i", 0.2487, 0.5629, 0.8599], ["O", "2i", 0.3393, 0.4245, 0.4092], ["O", "2i", 0.36, 0.5613, 0.6086], ["S", "2i", 0.0618, 0.0517, 0.2013], ["S", "2i", 0.2032, 0.1153, 0.92]], "relaxed_in": "r²SCAN+rVV10", "starting_structure": "a measured one from the Crystallography Open Database"}, "values": {"sites": {"N1": {"Vzz_1e21_V_per_m2": -4.43, "asymmetry": 0.17, "Vzz_axis": "at 88° to its shortest bond (to C)", "isotope": "14N", "quadrupole_coupling_size_MHz": 2.19, "highest_NQR_line_MHz": 1.74}, "N2": {"Vzz_1e21_V_per_m2": -3.95, "asymmetry": 0.63, "Vzz_axis": "at 89° to the line to its nearest atom, an H", "isotope": "14N", "quadrupole_coupling_size_MHz": 1.95, "highest_NQR_line_MHz": 1.77}, "N3": {"Vzz_1e21_V_per_m2": -4.86, "asymmetry": 0.63, "Vzz_axis": "at 89° to the line to its nearest atom, an H", "isotope": "14N", "quadrupole_coupling_size_MHz": 2.4, "highest_NQR_line_MHz": 2.18}, "N4": {"Vzz_1e21_V_per_m2": -6.09, "asymmetry": 0.08, "Vzz_axis": "at 88° to its shortest bond (to C)", "isotope": "14N", "quadrupole_coupling_size_MHz": 3.01, "highest_NQR_line_MHz": 2.32}, "H1": {"Vzz_1e21_V_per_m2": 2.81, "asymmetry": 0.09, "isotope": "2H", "quadrupole_coupling_size_MHz": 0.194, "highest_NQR_line_MHz": 0.15}, "H2": {"Vzz_1e21_V_per_m2": 2.74, "asymmetry": 0.1, "isotope": "2H", "quadrupole_coupling_size_MHz": 0.189, "highest_NQR_line_MHz": 0.147}, "H3": {"Vzz_1e21_V_per_m2": 2.74, "asymmetry": 0.09, "isotope": "2H", "quadrupole_coupling_size_MHz": 0.189, "highest_NQR_line_MHz": 0.146}, "H4": {"Vzz_1e21_V_per_m2": 3.1, "asymmetry": 0.14, "isotope": "2H", "quadrupole_coupling_size_MHz": 0.214, "highest_NQR_line_MHz": 0.168}, "H5": {"Vzz_1e21_V_per_m2": 2.75, "asymmetry": 0.11, "isotope": "2H", "quadrupole_coupling_size_MHz": 0.19, "highest_NQR_line_MHz": 0.148}, "H6": {"Vzz_1e21_V_per_m2": 3.72, "asymmetry": 0.09, "isotope": "2H", "quadrupole_coupling_size_MHz": 0.257, "highest_NQR_line_MHz": 0.199}, "H7": {"Vzz_1e21_V_per_m2": 2.87, "asymmetry": 0.14, "isotope": "2H", "quadrupole_coupling_size_MHz": 0.198, "highest_NQR_line_MHz": 0.155}, "H8": {"Vzz_1e21_V_per_m2": 3.81, "asymmetry": 0.09, "isotope": "2H", "quadrupole_coupling_size_MHz": 0.263, "highest_NQR_line_MHz": 0.203}, "H9": {"Vzz_1e21_V_per_m2": 2.94, "asymmetry": 0.1, "isotope": "2H", "quadrupole_coupling_size_MHz": 0.203, "highest_NQR_line_MHz": 0.158}, "H10": {"Vzz_1e21_V_per_m2": 3.24, "asymmetry": 0.12, "isotope": "2H", "quadrupole_coupling_size_MHz": 0.224, "highest_NQR_line_MHz": 0.175}, "H11": {"Vzz_1e21_V_per_m2": 2.99, "asymmetry": 0.08, "isotope": "2H", "quadrupole_coupling_size_MHz": 0.207, "highest_NQR_line_MHz": 0.159}, "H12": {"Vzz_1e21_V_per_m2": 2.66, "asymmetry": 0.08, "isotope": "2H", "quadrupole_coupling_size_MHz": 0.184, "highest_NQR_line_MHz": 0.142}, "H13": {"Vzz_1e21_V_per_m2": 3.26, "asymmetry": 0.13, "isotope": "2H", "quadrupole_coupling_size_MHz": 0.225, "highest_NQR_line_MHz": 0.176}, "H14": {"Vzz_1e21_V_per_m2": 2.67, "asymmetry": 0.07, "isotope": "2H", "quadrupole_coupling_size_MHz": 0.184, "highest_NQR_line_MHz": 0.141}, "H15": {"Vzz_1e21_V_per_m2": 2.74, "asymmetry": 0.08, "isotope": "2H", "quadrupole_coupling_size_MHz": 0.189, "highest_NQR_line_MHz": 0.146}, "H16": {"Vzz_1e21_V_per_m2": 2.95, "asymmetry": 0.1, "isotope": "2H", "quadrupole_coupling_size_MHz": 0.204, "highest_NQR_line_MHz": 0.158}, "Pt": {"Vzz_1e21_V_per_m2": null}, "C1": {"Vzz_1e21_V_per_m2": 3.71, "asymmetry": 0.27}, "C2": {"Vzz_1e21_V_per_m2": 4.17, "asymmetry": 0.08}, "C3": {"Vzz_1e21_V_per_m2": -0.84, "asymmetry": 0.46}, "C4": {"Vzz_1e21_V_per_m2": 3.78, "asymmetry": 0.45}, "C5": {"Vzz_1e21_V_per_m2": 3.91, "asymmetry": 0.41}, "C6": {"Vzz_1e21_V_per_m2": -2.73, "asymmetry": 0.35}, "C7": {"Vzz_1e21_V_per_m2": -2.47, "asymmetry": 0.35}, "C8": {"Vzz_1e21_V_per_m2": -0.77, "asymmetry": 0.37}, "C9": {"Vzz_1e21_V_per_m2": -2.46, "asymmetry": 0.69}, "C10": {"Vzz_1e21_V_per_m2": 3.83, "asymmetry": 0.08}, "C11": {"Vzz_1e21_V_per_m2": -2.59, "asymmetry": 0.37}, "O1": {"Vzz_1e21_V_per_m2": -16.7, "asymmetry": 0.11, "isotope": "17O", "quadrupole_coupling_size_MHz": 10.3, "highest_NQR_line_MHz": 3.09}, "O2": {"Vzz_1e21_V_per_m2": -15.5, "asymmetry": 0.08, "isotope": "17O", "quadrupole_coupling_size_MHz": 9.58, "highest_NQR_line_MHz": 2.87}, "O3": {"Vzz_1e21_V_per_m2": -15.8, "asymmetry": 0.07, "isotope": "17O", "quadrupole_coupling_size_MHz": 9.78, "highest_NQR_line_MHz": 2.93}, "O4": {"Vzz_1e21_V_per_m2": -12.7, "asymmetry": 0.86, "isotope": "17O", "quadrupole_coupling_size_MHz": 7.88, "highest_NQR_line_MHz": 2.13}, "O5": {"Vzz_1e21_V_per_m2": -13.4, "asymmetry": 0.84, "isotope": "17O", "quadrupole_coupling_size_MHz": 8.29, "highest_NQR_line_MHz": 2.25}, "S1": {"Vzz_1e21_V_per_m2": 21.9, "asymmetry": 0.92, "isotope": "33S", "quadrupole_coupling_size_MHz": 36.7, "highest_NQR_line_MHz": 20.8}, "S2": {"Vzz_1e21_V_per_m2": 20.9, "asymmetry": 0.67, "isotope": "33S", "quadrupole_coupling_size_MHz": 35.1, "highest_NQR_line_MHz": 18.8}}}, "ground_state": {"method": "r²SCAN+rVV10", "program": "dft", "energy_above_hull_meV_per_atom": 202, "magnetic_order": "none"}, "notes_on_the_results": {"notes": ["In 10²¹ V/m², Vzz comes out as +8.1 (asymmetry 0.79) at Pt. That isn't given as a value, since it's what is left of large parts that cancel, on which our codes have disagreed.", "By Löwdin's projections, N1's p orbital along the axis of Vzz holds 1.43 electrons, and the two across it 1.19 each on average; N3's p orbital along the axis of Vzz holds 1.49 electrons, and the two across it 1.24 each on average; N4's p orbital along the axis of Vzz holds 1.48 electrons, and the two across it 1.18 each on average. These counts move charge from anions to cations, so they compare only between sites with like neighbours, and to about 0.03 electron. In our tests such counts followed large changes of a gradient, but not always those of about 10%.", "Where the asymmetry is near 1, Vzz's sign and axis say little.", "The remaining notes are on the crystal's structure and ground state.", "The ground state's band edges weren't searched for again with spin–orbit coupling, so its gap with that may be too wide.", "In our tests on crystals of molecules, so narrow a gap in r²SCAN+rVV10 was typically 25 to 40% narrower than HSE06's."]}, "run_times": {"this_property": ["r²SCAN+rVV10 single point with electric field gradients (77 atoms, 72 k-points): 42 s on 16 vCPUs (Intel Xeon).", "r²SCAN+rVV10 single point (77 atoms, 72 k-points): 2.2 min on 16 vCPUs (Intel Xeon).", "Together these used 46 vCPU-minutes."]}}